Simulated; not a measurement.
{"formula": "Sc3AuC", "space_group": "P-6", "property": "optical response and colour of a metal", "method": {"name": "r²SCAN", "program": "dft", "known_error": "In our tests on 21 metals, its reflectance near 633 nm missed the measured one by 4 percentage points in the median, but by 19 to 28 in copper, TiN and AuAl₂, and in an earlier test by 38 in VN."}, "notes": ["The spectrum is that of independent particles, without local fields or spin–orbit coupling. The free electrons' damping isn't calculated, but taken as 0.1 eV. The transitions between bands are smeared by 0.1 eV, and their lifetimes, which would smooth peaks and dips, are left out.", "A reflectance is a flat surface's at normal incidence, and the colour is that of its mirror reflection in daylight. They and ε are means over polarisations. The film is free-standing and has that mean ε, and the sunlight is AM1.5G. The sphere is far smaller than the wavelength, and a value for a range is a mean over photon energy. The dip is the lowest clear local minimum from 390 to 750 nm, and its place is only rough.", "r²SCAN puts the filled d bands of Au too high, so any transitions from them begin too low, in a true metal by some tenths of an eV.", "The lowest plasmon is taken as the first energy at which ε₁ rises through zero with an ε₂ under 2, or under 5 if that zero is sharp. The strongest peak of energy loss can lie far higher. Over 8 eV ε₁ often grazes zero, so the plasmon can be many eV wide, and another zero could have counted. Its energy hasn't been tested against measurement."], "caution": "The crystal's structure or ground state is in some doubt; see the notes after the results.", "structure": {"cell": {"a": 6.526, "c": 4.72}, "sites": [["Sc", "3j", 0.0268, 0.4272, 0], ["Sc", "3k", 0.3438, 0.2408, 0.5], ["Au", "1a", 0, 0, 0], ["Au", "1d", "1/3", "2/3", 0.5], ["C", "2i", "2/3", "1/3", 0.1684]], "relaxed_in": "r²SCAN", "starting_structure": "a calculated one from the Alexandria database"}, "values": {"unscreened_plasma_energy_of_free_electrons_eV": 2.39, "least_unscreened_plasma_energy_over_polarisations_eV": 2.32, "polarisation_of_plasmon_and_onset": "none, as they are those of the mean ε", "lowest_plasmon_eV": 13.25, "interband_onset_eV": null, "reflectance_percent": {"450 nm": 45, "550 nm": 43, "633 nm": 46, "650 nm": 47}, "permittivity_at_633_nm": {"ε1": 1.9, "ε2": 14}, "dip_in_reflectance": {"wavelength_nm": 400, "reflectance_percent": 33}, "interband_ε2": {"0.5 eV": 16, "0.75 eV": 19, "1 eV": 22, "1.25 eV": 32, "1.5 eV": 22, "2 eV": 14, "3 eV": 7.9, "5 eV": 5.6}, "colour_CIELAB": {"L*": 72, "a*": 3, "b*": 1, "C*": 3}, "sunlight_absorbed_by_an_opaque_piece_percent": 51, "daylight_through_a_10_nm_film_percent": 34, "width_of_hyperbolic_range_eV": 0.0, "absorption_of_a_small_sphere_in_water_um2_per_um3": {"400 to 700 nm": 19, "700 to 1350 nm": 6.1}, "mean_interband_ε2_from_800_to_2500_nm": 23}, "ground_state": {"method": "r²SCAN", "program": "dft", "energy_above_hull_meV_per_atom": 79, "magnetic_order": "none"}, "notes_on_the_results": {"notes": ["The free electrons' plasma energy is 2.39 eV (2.3 across c and 2.5 along c). The mean ε₁ first rises through zero at 0.57 eV, but with an ε₂ of 17 that is too damped to count as a plasmon. The lowest zero that is sharp, or has little loss, is the plasmon at 13.25 eV. By axis, the lowest plasmons are: none under 8 eV (a zero at 0.50 eV is too damped) across c and 4.88 eV (a zero at 0.64 eV is too damped) along c.", "Up to 8 eV, the mean ε₂ of the transitions between bands has local peaks of 33 at 1.3 eV and 7.9 at 6.2 eV. It is already over 1 at 0.3 eV, the lowest energy that is looked at, so no onset is given. A clear window, in which it stays under 1 just above the plasmon, is looked for only where the plasmon lies under 5 eV.", "At 633 nm, depending on the polarisation, it reflects 49% across c and 40% along c, a contrast of 9 points.", "Between 0.5 and 5 eV, a small sphere of it in water absorbs with its most prominent peak at 4.84 eV, where its cross-section for each volume is 64 μm² per μm³ and ε is −0.48 + 5.4i for the polarisation that absorbs most. The sphere's plasmon needs ε₁ near −3.5 and a small ε₂.", "From 6.30 eV to 6.73 eV, ε₁ is negative for one polarisation and positive for another, and that is the widest of several such stretches. But to count as hyperbolic it has to be larger in size than ε₂ in both, and no such range is 0.05 eV wide. Within that stretch it comes nearest at 6.63 eV, where ε is −1.4 + 7.2i across c and 1.7 + 8.7i along c.", "The remaining notes are on the crystal's structure and ground state.", "The crystal lies 79 meV per atom above another structure of this formula, one from OQMD in space group Pnma."]}, "run_times": {"this_property": ["r²SCAN single point with independent-particle optics (10 atoms, 441 k-points, 139 bands, k·p interpolation between the k-points): 2.3 min on 4 vCPUs (Intel Xeon)."]}}